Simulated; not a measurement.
{"formula": "Ag4Br2Cl2F", "space_group": "C2/m", "property": "relaxed structure and formation energy", "method": {"name": "r²SCAN+rVV10", "program": "our DFT code", "known_error": "On compounds with a large volume per atom in our tests, it missed measured formation enthalpies by 0.06 eV per atom and volumes by 1.7% on average. Its competing phases and elements may have used any of our builds. Put on one zero, their energies agreed within 0.13 meV per atom in nine of ten, but about one magnetic run in fifty ended in another state."}, "notes": ["The hull is built from a list of measured and predicted phases of these elements, in the same method. Most of those were relaxed by a learned potential and then loosely by DFT, which in a few left the potential's cell as it was.", "In our tests the cohesive energies of 22 transition metals missed by 0.4 eV per atom on average, and a compound carries its elements' errors in proportion.", "The states at the Fermi level are averaged over about 0.1 eV.", "A label such as Ag1 counts that element's sites, in the structure's order.", "The formation energy is relative to fcc Ag, solid Br₂, Cl₂ molecules and F₂ molecules.", "Our list of phases has no other structure of this formula, so none was compared.", "Without a U, r²SCAN+rVV10 can turn an insulating oxide or halide with moments into a metal.", "r²SCAN+rVV10 can give a metal moments that are too large, or that the real one lacks, and can choose the wrong order."], "caution": "Some of these results are doubtful; see the notes after them.", "values": {"formation_energy_eV_per_atom": -0.667, "energy_above_hull_meV_per_atom": 13, "cohesive_energy_eV_per_atom": 2.8, "band_gap_eV": 0.0, "states_at_fermi_level_per_eV_per_atom": 0.73, "unenhanced_sommerfeld_coefficient_mJ_per_K2_per_mol_of_atoms": 1.71, "density_g_per_cm3": 5.84, "volume_Å3_per_atom": 21.54, "magnetic_order": "ferromagnetic", "kind_of_order_is_decided_in_this_method": false, "net_moment_μB_per_formula_unit": 0.93, "dimensions_of_bonding": 3, "is_polar": false, "nearest_neighbours_Å": {"Ag–F": 2.51, "Ag–Cl": 2.52, "Ag–Br": 2.64}, "neighbours": {"Ag1": "1 F at 2.57 Å, 3 Cl (2 at 2.60 and 1 at 2.84 Å) and 2 Br at 2.73 Å [AgFCl₃Br₂ octahedron, uneven bonds, angles 87 to 96°]", "Ag2": "2 F at 2.51 Å, 1 Cl at 2.52 Å, 3 Br (1 at 2.64 and 2 at 2.96 Å) and 1 Ag at 3.17 Å [AgF₂ClBr₃ octahedron, uneven bonds, angles 82 to 101°]", "Br": "5 Ag (1 at 2.64, 2 at 2.73 and 2 at 2.96 Å)", "Cl": "4 Ag (1 at 2.52, 2 at 2.60 and 1 at 2.84 Å)", "F": "6 Ag (4 at 2.51 and 2 at 2.57 Å)"}, "lowest_mixture_of_other_formulas": [{"formula": "Ag5Cl5F", "space_group": "C2/m", "share_of_atoms": 0.426, "formation_energy_eV_per_atom": -0.764, "structure_is_from": "Alexandria"}, {"formula": "Ag5Br5Cl", "space_group": "C2/m", "share_of_atoms": 0.313, "formation_energy_eV_per_atom": -0.46, "structure_is_from": "Alexandria"}, {"formula": "Ag3Br2F2", "space_group": "C2/m", "share_of_atoms": 0.253, "formation_energy_eV_per_atom": -0.832, "structure_is_from": "OQMD"}, {"formula": "Br2", "share_of_atoms": 0.008}], "energy_above_that_mixture_meV_per_atom": 13}, "structure": {"cell": {"a": 12.686, "b": 3.88, "c": 9.179, "beta": 120.9}, "sites": [["Ag", "4i", 0.196, 0, 0.2949], ["Ag", "4i", 0.4116, 0, 0.0748], ["Br", "4i", 0.1942, 0, 0.7918], ["Cl", "4i", 0.4041, 0, 0.6289], ["F", "2a", 0, 0, 0]], "relaxed_in": "r²SCAN+rVV10", "before_relaxation": {"source": "a calculated one from the Alexandria database", "space_group": "C2/m", "cell": {"a": 14.952, "b": 3.745, "c": 9.109, "beta": 111.09}, "sites": [["Ag", "4i", 0.2515, 0, 0.3051], ["Ag", "4i", 0.4655, 0, 0.142], ["Br", "4i", 0.1431, 0, 0.7807], ["Cl", "4i", 0.355, 0, 0.6517], ["F", "2a", 0, 0, 0]]}}, "repeats": [{"of": "relaxation and ground state", "report": ["VASP relaxed Ag₄Br₂Cl₂F again in r²SCAN+rVV10, from our DFT code's structure but with its own starting spins, with VASP's own PAW files and energies of the elements. Our DFT code's values are in brackets.", "It has space group C2/m, with a = 12.679 Å (12.686 Å), b = 3.882 Å (3.880 Å), c = 9.186 Å (9.179 Å), β = 120.81° (120.90°), and no atom shifted by more than 0.011 Å within the cell.", "Formation energy: −0.668 eV per atom (−0.667).", "Volume: 21.57 Å³ per atom (21.54).", "Gap: 0.00 eV (0.00).", "Net moment: 0.96 μB per formula unit (0.93).", "Largest site moment: 0.13 μB (0.12).", "Magnetism: undecided, since the lowest states are too close to rank with confidence. One has no moments, and the results here are for another, which is ferromagnetic, with a net moment of 0.96 μB per formula unit (μ₀M = 0.057 T). The pairs that Br or Cl or F bridges at over 140° are Ag–F–Ag at 5.02 Å (180°) and 5.14 Å (180°); Ag–Cl–Ag at 5.36 Å (179°); and Ag–Br–Ag at 5.69 Å (173°). The moments within atomic spheres, whose radii are about 0.4 of each atom's shortest bond and so grow with it, are Ag1 0.13, Ag2 0.10, Br 0.13, Cl 0.09 μB.", "This is the lowest state found from seven collinear starts. On the structure relaxed from parallel spins, rougher runs with fewer k-points give the states these energies in meV per Ag: parallel, 0; no moments, +1.3. With each relaxed and with the full k-points, the best other state lies 2.0 meV per Ag higher."], "run_times": {"this_calculation": ["The learned potential PET-OMat, finite-difference Hessian to precondition DFT's relaxation, 3 runs (9 atoms): 8 to 15 s each on 4 vCPUs (Intel Xeon), summing to 33 s."]}}], "notes_on_the_results": {"notes": ["DFT reaches this structure both by itself and after a learned potential has taken the relaxation's first steps. No distortion of lower symmetry was looked for, except any that an order of spins or orbitals brings, so the crystal may be unstable against one.", "The crystal's relaxation moved far from the starting structure.", "Through its 2 Br, 3 Cl and 1 F, Ag1 shares edges with 9 Ag, and corners with 4 Ag (Ag–F/Cl/Br–Ag 173 to 180°). Through its 3 Br, 1 Cl and 2 F, Ag2 shares edges with 10 Ag, and corners with 5 Ag (Ag–F/Cl/Br–Ag 173 to 180°).", "The magnetic order is undecided, since the lowest states are too close to rank with confidence."]}, "run_times": {"relaxation_and_ground_state": ["The learned potential PET-MAD, first guess at the structure, which DFT may not use (9 atoms): 15 s on 4 vCPUs (AMD EPYC).", "Our DFT code, r²SCAN+rVV10 single point, 3 runs (9 atoms): from 12 s (36 k-points, spin-polarised) to 21 s (48 k-points, spin-polarised) on 4 vCPUs (Intel Xeon), summing to 47 s.", "Our DFT code, r²SCAN+rVV10 single point, 7 runs (spin-polarised, light settings): from 6 s to 18 s (both of those: 9 atoms, 144 k-points) on 16 vCPUs (Intel Xeon), summing to 80 s.", "Our DFT code, r²SCAN+rVV10 relaxation, 6 runs (9 atoms): from 8 s (108 k-points, 2 steps) to 43 s (525 k-points, spin-polarised, 2 steps) on 16 vCPUs (Intel Xeon), summing to 2.5 min.", "Our DFT code, r²SCAN+rVV10 single point with band energies, 2 runs (9 atoms, 525 k-points, spin-polarised): 30 s (bands at 35 k-points) and 48 s (bands at 314 k-points) on 16 vCPUs (Intel Xeon).", "Together these used 86 vCPU-minutes."]}}